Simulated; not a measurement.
{"material": "amorphous SiO₂/largely crystalline HfO₂ with an oxide layer of 50% Ba and 50% P", "family": "dipole layers between amorphous silica and largely crystalline hafnia", "design": {"dopant": "P", "codopant": "Ba", "share": 50}, "added_cations_1e14_per_cm2": {"Ba": 3.63, "P": 3.63}, "method": "Learned potentials made this structure. NEP89 quenched the two films, and PET-MAD relaxed them, and then, with every mass set to 25 u, melted the middle of the stack at 5000 K, held it at 3200 K for 4.5 ps, cooled it to 1400 K in 9 ps and then to 100 K, and relaxed it. r²SCAN at 500 eV (PAW, Γ point, dipole correction) then relaxed it for up to 12 steps, towards 0.12 eV/Å. Atoms tagged 0 stayed where the potentials put them, and those tagged 2 moved as one body. The undoped stacks' and crystalline oxides' values were calculated beforehand in the DFT code, with the same PAW files. A threshold shift is the vacuum step of a blank, which is the same stack with a layer of HfO₂, less this stack's. In trials with P alone, no chain of bonds joined the silica to the hafnia in 3 of 16 cells. The shift of such a cell is that of two separate faces with the oxide between them, and not of a bonded gate stack.", "check_against_measurements": "This method missed its check: for six elements, differences between mean shifts were 0.32 V off, where 0.25 was allowed and predicting no change gives 0.44. That supports a large change's direction, and not its size. The other quantities are unchecked. No measured shift was compared for Ba. No measured shift was compared for P.", "limits": "There is no silicon channel, gate metal or fixed charge, and the layer was put at the interface by hand. The potentials have no explicit long-range electrostatics. PET-MAD's energies favour large dipoles more than r²SCAN's do, so it probably exaggerates differences between layers. The slab's free faces can set its gap. The melt's height is fixed by an assumed volume for each oxide, which the added thickness mostly repeats.", "note": "This is one small glass. Its step scatters from glass to glass by 0.6 to 1.2 V, depending on the layer, so only the mean of many is a prediction. A state's shares are as the DFT code divides it among the atoms, and another division would give other shares.", "zero_of_the_shifts": "The blank only adds HfO₂ to HfO₂, which should shift nothing, yet its vacuum step lies 0.26 ± 0.05 V from that of the stack with no layer, for an unknown cause. So the zero of these shifts is unsure by about that much, and those from the blank were mostly more negative than the measured ones.", "threshold_shift_of_all_cells_V": {"mean": -0.84, "standard_error": 0.082, "cells": 128, "mean_from_the_stack_with_no_layer": -0.575}, "r2SCAN": {"vacuum_step_hafnia_less_silica_eV": -0.997, "slab_gap_eV": 3.72, "highest_filled_state_shares": {"O": 0.93, "Si": 0.05, "Hf": 0.0, "Ba": 0.03, "P": 0.0}, "lowest_empty_state_shares": {"O": 0.4, "Si": 0.0, "Hf": 0.6, "Ba": 0.0, "P": 0.0}, "threshold_shift_V": -0.621, "largest_force_left_eV_per_angstrom": 0.099, "dopants": {"Ba": {"effective_coordination_number": 5.29, "oxygen_bond_angstrom": 2.697, "share_of_its_oxygens_on_Si": 0.54, "share_of_its_oxygens_on_Hf": 0.29}, "P": {"effective_coordination_number": 3.91, "oxygen_bond_angstrom": 1.539, "share_of_its_oxygens_on_Si": 0.12, "share_of_its_oxygens_on_Hf": 0.62}}, "Si_O_Si_bridges": 44, "oxygens_on_one_Si": 8, "O_O_bonds": 0}, "structure_from_the_learned_potentials": {"cell_angstrom": [10.5, 10.5, 30.0], "elements": "O O O O O O Si Si O Si Si O Si Si O O O Si O O O O O Si O Si O O O O O O Si O O Si Si Si O Si O O O O Si O O O Si O O Si Si Si O Si O O O Si O Si O O O Si O O O Si O O O Hf O Hf O O Hf O O O O O Hf Hf O O O O O O Hf O Hf O O O O Hf O O O O O O Hf Hf Hf Hf O O Hf O O O Hf Hf O O O Hf O O O Hf Hf Hf O Hf O O O Hf Hf O O Hf O O O O O Hf O O O Ba O Ba Ba O O O O O O O P P O P Ba P O O", "tags": "0100101101011100000011111000011001011101100101010000111000100011111111112112211222121222121121121111222111121211222221222121222221211211121121111111111111111111111111", "positions_angstrom": [[6.141, 8.973, 7.434], [10.492, 3.224, 11.744], [9.391, 1.949, 9.194], [10.166, 5.298, 6.388], [0.943, 7.83, 10.01], [6.963, 2.756, 8.547], [8.345, 3.186, 9.279], [2.068, 8.76, 12.84], [1.742, 6.793, 5.616], [4.332, 8.743, 10.628], [8.683, 5.002, 6.994], [6.32, 1.43, 12.422], [8.972, 3.434, 12.125], [1.403, 0.186, 16.828], [5.403, 3.307, 6.589], [3.148, 7.397, 7.793], [1.824, 9.548, 8.117], [3.17, 6.574, 6.388], [3.683, 3.306, 8.567], [4.172, 9.455, 9.183], [5.253, 9.817, 11.426], [8.51, 2.307, 13.19], [9.188, 7.141, 11.304], [3.747, 3.266, 10.247], [4.821, 7.21, 10.413], [0.199, 6.823, 6.138], [8.494, 9.266, 6.71], [4.538, 7.1, 5.66], [6.724, 8.22, 5.139], [2.023, 2.428, 13.668], [2.68, 6.647, 16.053], [7.877, 6.436, 6.773], [0.592, 8.653, 8.704], [2.405, 3.594, 11.031], [10.077, 9.801, 9.188], [9.014, 0.414, 9.701], [0.306, 7.02, 11.234], [4.9, 0.815, 11.96], [7.638, 0.006, 8.948], [7.938, 6.292, 11.903], [1.559, 10.242, 13.236], [3.407, 5.007, 6.64], [8.854, 4.558, 8.568], [0.8, 5.542, 10.988], [5.357, 8.448, 6.077], [8.55, 4.92, 12.645], [4.016, 9.436, 6.419], [1.295, 4.911, 13.402], [8.147, 7.855, 5.928], [7.968, 3.675, 6.309], [6.979, 1.038, 6.601], [7.304, 10.127, 7.422], [2.434, 0.959, 13.932], [5.478, 5.77, 10.041], [7.826, 10.255, 13.808], [4.506, 4.257, 7.555], [0.11, 7.644, 7.54], [5.345, 5.358, 8.469], [7.196, 6.987, 13.107], [3.329, 9.028, 7.868], [9.567, 7.525, 5.16], [6.842, 2.643, 6.937], [7.988, 3.317, 10.834], [8.666, 0.422, 11.299], [2.984, 8.694, 11.526], [7.867, 0.868, 12.685], [4.787, 4.467, 10.778], [3.993, 0.672, 13.339], [6.975, 5.861, 10.646], [1.234, 4.277, 11.964], [0.763, 7.822, 12.612], [4.282, 1.824, 10.835], [0.033, 3.538, 24.859], [2.114, 7.663, 17.905], [0.359, 2.164, 20.384], [0.031, 10.228, 23.334], [5.281, 9.11, 23.047], [6.904, 7.945, 20.472], [7.182, 9.498, 19.2], [5.28, 6.388, 22.847], [5.282, 3.858, 23.037], [7.029, 3.539, 24.857], [3.786, 5.104, 21.079], [8.781, 9.113, 23.041], [6.942, 4.148, 19.486], [7.031, 4.977, 23.328], [0.034, 6.344, 24.799], [0.029, 1.095, 24.811], [7.066, 5.344, 21.182], [1.78, 9.108, 23.042], [1.79, 9.015, 19.537], [3.739, 7.842, 21.18], [1.78, 7.636, 24.431], [10.233, 5.083, 21.095], [5.21, 6.706, 20.789], [8.782, 3.863, 23.045], [4.072, 7.702, 18.161], [1.644, 3.927, 18.671], [10.316, 7.809, 21.258], [5.04, 1.112, 20.669], [5.289, 1.137, 22.85], [8.781, 6.391, 22.845], [3.528, 8.784, 24.861], [5.474, 3.03, 20.08], [3.513, 10.43, 21.239], [1.791, 6.389, 19.398], [5.691, 7.049, 17.253], [1.781, 2.389, 24.436], [9.055, 1.208, 20.812], [5.28, 7.637, 24.434], [7.93, 6.59, 16.811], [4.134, 3.738, 17.572], [0.033, 4.975, 23.328], [3.532, 6.342, 24.803], [1.786, 6.385, 22.845], [0.029, 8.786, 24.858], [3.531, 10.222, 23.333], [1.779, 0.518, 20.243], [7.03, 6.345, 24.802], [7.031, 8.786, 24.86], [8.782, 1.143, 22.85], [3.434, 3.901, 19.507], [1.783, 3.856, 23.041], [9.619, 2.676, 17.782], [3.532, 3.536, 24.858], [3.532, 4.974, 23.328], [8.78, 7.641, 24.43], [5.283, 2.391, 24.432], [3.534, 1.094, 24.802], [8.869, 6.683, 20.79], [1.777, 1.136, 22.853], [7.169, 0.238, 21.061], [1.815, 0.822, 18.231], [7.031, 10.228, 23.335], [10.38, 3.84, 19.48], [8.43, 3.01, 20.158], [5.281, 2.84, 15.538], [8.782, 2.39, 24.436], [8.867, 0.428, 18.792], [8.855, 5.427, 18.862], [7.036, 1.096, 24.81], [8.916, 7.834, 18.828], [5.564, 0.123, 19.056], [1.778, 7.537, 20.962], [10.443, 6.598, 17.192], [10.292, 0.611, 16.583], [3.9, 5.983, 13.947], [8.989, 8.18, 14.524], [6.657, 8.789, 17.43], [1.785, 4.026, 15.597], [5.804, 4.431, 13.466], [5.72, 5.784, 18.946], [2.887, 8.285, 14.158], [5.544, 5.238, 16.144], [7.878, 1.127, 16.631], [1.373, 9.099, 16.718], [2.384, 0.728, 15.597], [0.022, 10.399, 21.227], [5.419, 3.802, 16.708], [9.128, 1.278, 17.414], [6.658, 3.518, 17.563], [3.6, 7.096, 14.894], [5.72, 0.171, 15.698], [9.067, 6.66, 17.818], [4.864, 7.784, 15.487], [3.191, 2.105, 20.222]]}, "structure_after_r2SCAN": {"cell_angstrom": [10.5, 10.5, 30.0], "elements": "O O O O O O Si Si O Si Si O Si Si O O O Si O O O O O Si O Si O O O O O O Si O O Si Si Si O Si O O O O Si O O O Si O O Si Si Si O Si O O O Si O Si O O O Si O O O Si O O O Hf O Hf O O Hf O O O O O Hf Hf O O O O O O Hf O Hf O O O O Hf O O O O O O Hf Hf Hf Hf O O Hf O O O Hf Hf O O O Hf O O O Hf Hf Hf O Hf O O O Hf Hf O O Hf O O O O O Hf O O O Ba O Ba Ba O O O O O O O P P O P Ba P O O", "tags": "0100101101011100000011111000011001011101100101010000111000100011111111112112211222121222121121121111222111121211222221222121222221211211121121111111111111111111111111", "positions_angstrom": [[6.141, 8.973, 7.434], [10.564, 3.269, 11.61], [9.391, 1.949, 9.194], [10.166, 5.298, 6.388], [1.046, 7.828, 9.972], [6.963, 2.756, 8.547], [8.349, 3.182, 9.277], [2.264, 8.509, 12.836], [1.742, 6.793, 5.616], [4.42, 8.687, 10.579], [8.683, 5.002, 6.994], [6.459, 1.343, 12.325], [9.073, 3.427, 12.09], [1.932, -0.229, 16.658], [5.403, 3.307, 6.589], [3.148, 7.397, 7.793], [1.824, 9.548, 8.117], [3.17, 6.574, 6.388], [3.683, 3.306, 8.567], [4.172, 9.455, 9.183], [5.421, 9.714, 11.33], [8.636, 2.276, 13.141], [9.398, 6.846, 11.086], [3.851, 3.164, 10.209], [4.878, 7.167, 10.34], [0.199, 6.823, 6.138], [8.494, 9.266, 6.71], [4.538, 7.1, 5.66], [6.724, 8.22, 5.139], [1.935, 2.106, 13.733], [3.226, 6.211, 15.814], [7.877, 6.436, 6.773], [0.592, 8.653, 8.704], [2.533, 3.318, 11.072], [10.077, 9.801, 9.188], [9.028, 0.412, 9.686], [0.509, 6.878, 11.139], [5.06, 0.716, 11.824], [7.638, 0.006, 8.948], [8.114, 6.29, 11.911], [1.728, 9.932, 13.369], [3.407, 5.007, 6.64], [8.854, 4.558, 8.568], [1.191, 5.471, 10.86], [5.357, 8.448, 6.077], [8.631, 4.879, 12.672], [4.016, 9.436, 6.419], [1.515, 4.761, 13.324], [8.147, 7.855, 5.928], [7.968, 3.675, 6.309], [6.979, 1.038, 6.601], [7.304, 10.127, 7.422], [2.614, 0.729, 13.89], [5.537, 5.724, 10.056], [7.959, 10.224, 13.781], [4.506, 4.257, 7.555], [0.11, 7.644, 7.54], [5.345, 5.358, 8.469], [7.631, 7.203, 13.081], [3.329, 9.028, 7.868], [9.567, 7.525, 5.16], [6.842, 2.643, 6.937], [8.019, 3.317, 10.84], [8.777, 0.384, 11.284], [3.09, 8.643, 11.482], [7.998, 0.824, 12.663], [4.839, 4.397, 10.735], [4.093, 0.602, 13.134], [6.99, 5.834, 10.772], [1.405, 4.184, 11.874], [0.937, 7.606, 12.567], [4.504, 1.739, 10.682], [0.713, 3.039, 24.561], [2.805, 7.253, 17.664], [0.983, 1.72, 20.213], [0.711, 9.73, 23.036], [5.961, 8.611, 22.748], [7.571, 7.491, 20.204], [7.816, 9.029, 18.896], [5.96, 5.889, 22.549], [5.962, 3.36, 22.739], [7.709, 3.04, 24.558], [4.446, 4.626, 20.802], [9.461, 8.615, 22.743], [7.572, 3.696, 19.159], [7.711, 4.478, 23.029], [0.714, 5.846, 24.501], [0.709, 0.596, 24.512], [7.72, 4.865, 20.876], [2.46, 8.61, 22.744], [2.482, 8.54, 19.322], [4.42, 7.36, 20.921], [2.46, 7.137, 24.132], [10.91, 4.615, 20.811], [5.891, 6.238, 20.501], [9.462, 3.365, 22.747], [4.756, 7.334, 17.875], [2.236, 3.437, 18.421], [11.001, 7.31, 20.947], [5.705, 0.658, 20.376], [5.969, 0.639, 22.552], [9.461, 5.892, 22.546], [4.208, 8.286, 24.563], [6.112, 2.57, 19.752], [4.21, 9.954, 20.949], [2.538, 5.902, 19.09], [6.306, 6.615, 16.897], [2.461, 1.891, 24.137], [9.69, 0.73, 20.533], [5.96, 7.139, 24.135], [8.535, 6.109, 16.54], [4.738, 3.357, 17.322], [0.713, 4.476, 23.029], [4.212, 5.843, 24.505], [2.466, 5.887, 22.547], [0.709, 8.287, 24.56], [4.211, 9.724, 23.034], [2.427, 0.047, 20.052], [7.71, 5.846, 24.504], [7.711, 8.288, 24.561], [9.462, 0.644, 22.552], [4.041, 3.437, 19.236], [2.463, 3.358, 22.743], [10.22, 2.188, 17.495], [4.212, 3.037, 24.56], [4.212, 4.476, 23.03], [9.46, 7.142, 24.131], [5.963, 1.892, 24.134], [4.214, 0.595, 24.504], [9.525, 6.23, 20.499], [2.457, 0.638, 22.554], [7.809, -0.255, 20.766], [2.285, 0.393, 18.074], [7.711, 9.73, 23.036], [10.99, 3.34, 19.248], [9.035, 2.518, 19.852], [5.797, 2.405, 15.282], [9.462, 1.892, 24.138], [9.488, -0.06, 18.536], [9.488, 4.959, 18.589], [7.716, 0.597, 24.512], [9.542, 7.374, 18.522], [6.203, -0.328, 18.738], [2.472, 7.01, 20.686], [11.055, 6.104, 16.924], [10.809, 0.079, 16.325], [4.318, 5.734, 13.573], [9.362, 8.309, 14.563], [7.318, 8.338, 17.095], [1.836, 3.811, 15.543], [6.036, 3.98, 13.194], [6.386, 5.38, 18.625], [3.236, 7.953, 14.01], [6.084, 4.819, 15.807], [8.4, 0.638, 16.437], [2.012, 8.689, 16.524], [2.909, 0.422, 15.501], [0.657, 9.908, 20.938], [5.986, 3.395, 16.411], [9.679, 0.8, 17.163], [7.258, 3.13, 17.223], [4.048, 6.752, 14.621], [5.996, -0.208, 15.674], [9.678, 6.182, 17.533], [5.324, 7.418, 15.208], [3.842, 1.633, 19.948]]}, "run_times": ["melt and quench of 2 cells with the learned potential PET-MAD, 64 runs (166 atoms): 2,567 to 7,205 s each on 4 vCPUs (AMD EPYC, Intel Xeon).", "r²SCAN relaxation, 128 runs (166 atoms): 124 to 1,775 s each on 16 vCPUs (AMD EPYC, Intel Xeon).", "HSE06 single point, 4 runs (166 atoms): 391 to 830 s each on 16 vCPUs (AMD EPYC)."]}